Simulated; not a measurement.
{"formula": "YCr2Fe2", "space_group": "I4/mmm", "property": "magnetic ground state among collinear orders", "method": {"name": "r²SCAN", "program": "dft", "known_error": "On metals of V to Ni other than oxides and halides in our tests, it told rightly whether a magnet has a net moment or is an antiferromagnet in 82 of 96, made strong magnets' net moments 14% too large on average, and gave moments to 13 of 22 that have no magnetic order. Its competing phases and elements may have used any of our builds. Put on one zero, their energies agreed within 0.13 meV per atom in nine of ten, but about one magnetic run in fifty ended in another state."}, "notes": ["The moments are spins alone, and a site's is that within a sphere whose radius is about 0.4 of its atom's shortest bond.", "The polarisation is averaged over about 0.1 eV.", "Moments that are too large can reverse the polarisation's sign, as they do in iron.", "In our tests r²SCAN made most magnetic metals' net moments too large, a few by over half. A weak moment can be several times too large, and even a large one may not be real."], "caution": "Some of these results are doubtful; see the notes after them.", "structure": {"cell": {"a": 4.101, "c": 9.584}, "sites": [["Y", "2a", 0, 0, 0], ["Cr", "4d", 0, 0.5, 0.25], ["Fe", "4e", 0, 0, 0.3793]], "relaxed_in": "r²SCAN", "starting_structure": "a calculated one from the Alexandria database"}, "values": {"magnetic_order": "ferrimagnetic", "kind_of_order_is_decided_in_this_method": true, "net_moment_μB_per_formula_unit": 1.22, "magnetisation_T": 0.18, "site_moments_μB": {"Y": 0.09, "Cr": 2.35, "Fe": -2.17}, "spin_polarisation_at_fermi_level_percent": 14, "list_of_orders": [{"order": "the ground state's order (spins opposed in none of the Fe–Fe pairs at 2.31 Å and all of the Cr–Fe pairs at 2.40 Å)", "energy_meV_per_magnetic_atom": 0}, {"order": "spins opposed in all of the Fe–Fe pairs at 2.31 Å and all of the Cr–Fe pairs at 2.40 Å", "energy_meV_per_magnetic_atom": 11.7}, {"order": "spins opposed in all of the Fe–Fe pairs at 2.31 Å and half of the Cr–Fe pairs at 2.40 Å", "energy_meV_per_magnetic_atom": 113}]}, "ground_state": {"method": "r²SCAN", "program": "dft", "energy_above_hull_meV_per_atom": 318}, "notes_on_the_results": {"notes": ["By their coarse meshes of k-points, the list's energies can be several meV off.", "Spins are parallel out to 2.31 Å, and opposed in all of the Cr–Fe pairs at 2.40 Å and in none of the Cr–Cr pairs at 2.90 Å.", "This is the lowest state found from 30 collinear starts. The list's distances and energies, per Cr or Fe atom, are from rougher runs with fewer k-points, on one structure close to the final one. With the two compared states relaxed and with the full k-points, this state lies 132 meV per Cr or Fe atom below the state without moments."]}}